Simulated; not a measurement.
{"formula": "MoFeNiIr", "space_group": "I-4m2", "property": "magnetic ground state among collinear orders", "method": {"name": "r²SCAN", "program": "dft", "known_error": "On metals of V to Ni other than oxides and halides in our tests, it told rightly whether a magnet has a net moment or is an antiferromagnet in 82 of 96, made strong magnets' net moments 14% too large on average, and gave moments to 13 of 22 that have no magnetic order. Its competing phases and elements may have used any of our builds. Put on one zero, their energies agreed within 0.13 meV per atom in nine of ten, but about one magnetic run in fifty ended in another state."}, "notes": ["The moments are spins alone, and a site's is that within a sphere whose radius is about 0.4 of its atom's shortest bond.", "The values with spin–orbit coupling rest on a further run, with no atom moved and the spins started along c. All the others leave it out.", "Moments that are too large can reverse the polarisation's sign, as they do in iron.", "r²SCAN puts the magnetic metals Cr, Fe and Co too low in energy beside many of their compounds, so one that has been made can seem unstable, most of all where that element is among its competing phases.", "In our tests r²SCAN made most magnetic metals' net moments too large, a few by over half. A weak moment can be several times too large, and even a large one may not be real."], "caution": "Some of these results are doubtful; see the notes after them.", "structure": {"cell": {"a": 3.722, "c": 7.52}, "sites": [["Mo", "2a", 0, 0, 0], ["Fe", "2b", 0, 0, 0.5], ["Ni", "2c", 0, 0.5, 0.25], ["Ir", "2d", 0, 0.5, 0.75]], "relaxed_in": "r²SCAN", "starting_structure": "a calculated one from the Alexandria database"}, "values": {"magnetic_order": "ferromagnetic", "kind_of_order_is_decided_in_this_method": true, "net_moment_μB_per_formula_unit": 2.7, "magnetisation_T": 0.6, "site_moments_μB": {"Mo": -0.28, "Fe": 2.86, "Ni": 0.19, "Ir": 0.11}, "spin_polarisation_at_fermi_level_percent": -3, "with_spin_orbit": {"sizes_of_spin_moments_μB": {"Mo": 0.28, "Fe": 2.85, "Ni": 0.18}, "net_spin_moment_μB_per_formula_unit": 2.7}, "without_it_on_the_same_k_points": {"sizes_of_spin_moments_μB": {"Mo": 0.28, "Fe": 2.86, "Ni": 0.19}, "net_spin_moment_μB_per_formula_unit": 2.71}, "list_of_orders": [{"order": "parallel spins", "energy_meV_per_magnetic_atom": 0}, {"order": "spins opposed in none of the Fe–Fe pairs at 3.72 Å and half at 4.59 Å", "energy_meV_per_magnetic_atom": 58}, {"order": "spins opposed in half of the Fe–Fe pairs at 3.72 Å and 1/4 at 4.59 Å", "energy_meV_per_magnetic_atom": 68}, {"order": "spins opposed in none of the Fe–Fe pairs at 3.72 Å and all at 4.59 Å", "energy_meV_per_magnetic_atom": 114}, {"order": "spins opposed in all of the Fe–Fe pairs at 3.72 Å and half at 4.59 Å", "energy_meV_per_magnetic_atom": 124}]}, "ground_state": {"method": "r²SCAN", "program": "dft", "energy_above_hull_meV_per_atom": 87}, "notes_on_the_results": {"notes": ["By their coarse meshes of k-points, the list's energies can be several meV off.", "The polarisation is averaged over about 0.1 eV, and is negative since it favours the minority spin.", "The opposed moments on Mo are too small to count in the order's name, and over 0.5 μB they would make it ferrimagnetic.", "This is the lowest state found from eight collinear starts. The list's distances and energies, per Fe, are from rougher runs with fewer k-points, on the structure relaxed from parallel spins. With the two compared states relaxed and with the full k-points, the best other state of short period (spins opposed in none of the pairs at 3.72 Å and all at 4.59 Å) lies 116 meV per Fe higher. An order that turns over less often, as with two layers up and two down, or unevenly, as with one spin in four, lies closer to parallel spins, at +58 meV per Fe in the rougher runs, but isn't counted as the best other state. At least one more order whose period is longer than the shortest in its direction lies closer too, and isn't counted either. The list leaves out further states, from +129 up."]}}